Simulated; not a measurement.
{"formula": "Ca6In5Bi", "space_group": "Cmmm", "property": "orbital make-up of the electronic states", "method": {"name": "r²SCAN, with Löwdin's projections of the states", "program": "our DFT code", "known_error": "In our tests on 61 crystals, our DFT code and VASP agreed within 0.05 eV on a centre and 1 point on a share nine times in ten, but another choice of orbitals often changes a share by 10 to 60% of itself, and typically moves a centre by 0.1 eV, or by 0.3 for an early metal's d and 0.7 for a metal's p."}, "notes": ["Our DFT code projects the states on free atoms' orbitals, made orthogonal by Löwdin's method, and our own script averages over energy, so counts and shares are approximate.", "A shell's centre is the mean energy of the middle 80% of its filled states, over all its element's atoms, and its marks are the means around their 10% and 90% points. Its count includes its share of the bonds, so a formally empty shell has one too.", "Energies are from the Fermi level, and states are counted down to −17 eV. A shell may have gaps between its marks, so its centre is a mean and needn't be a level. Weight in a distant band can pull a mark far out, and the centre too.", "Densities of states are of both spins, and are converged to about 5%, except beside narrow peaks and in dips. Those at the Fermi level are averaged over about 0.1 eV, so beside a steep edge they take in its tail.", "The rest of the states lies in shells that aren't named, such as most elements' outer s, or in no orbital, as between the atoms. Most metals' empty p shells aren't projected on, so their neighbours' counts and shares take in part of that weight.", "The empty d shell of Ca is projected on for the shares, and not for the counts.", "The d shell of Ca is wide enough to take in part of the neighbours' states, so its weight at the Fermi level can be too high.", "These states are calculated without spin–orbit coupling, which would split Bi 6p and In 5p."], "structure": {"cell": {"a": 5.481, "b": 16.708, "c": 7.548}, "sites": [["Ca", "4k", 0, 0, 0.254], ["Ca", "8n", 0, 0.3361, 0.2469], ["In", "2b", 0.5, 0, 0], ["In", "4i", 0, 0.1686, 0], ["In", "4j", 0, 0.1805, 0.5], ["Bi", "2c", 0.5, 0, 0.5]], "relaxed_in": "r²SCAN", "starting_structure": "a calculated one from the Alexandria database"}, "values": {"filled_shells": {"In 5s": {"electrons_per_atom": 1.6, "centre_eV": -5.33, "lower_mark_eV": -6.7, "upper_mark_eV": -2.3}, "In 5p": {"electrons_per_atom": 2.7, "centre_eV": -1.67, "lower_mark_eV": -4.5, "upper_mark_eV": -0.4}, "Bi 6s": {"electrons_per_atom": 1.8, "centre_eV": -11.05, "lower_mark_eV": -11.1, "upper_mark_eV": -8.4}, "Bi 6p": {"electrons_per_atom": 4.4, "centre_eV": -2.42, "lower_mark_eV": -3.9, "upper_mark_eV": -1.0}}, "states_at_the_fermi_level_per_eV_per_atom": 0.34, "mean_states_per_eV_per_atom_in_ranges_from_the_fermi_level": {"−1.5 to 0 eV": 0.5, "−0.3 to 0 eV": 0.4, "0 to 0.3 eV": 0.35, "0 to 1.5 eV": 0.51}, "shares_at_the_fermi_level_percent": {"In 5p": 50, "Ca 3d": 31, "In 5s": 8, "Bi 6p": 5, "Bi 6s": 1, "the rest": 5}, "states_at_the_fermi_level_per_eV_per_atom_of_its_element": {"Ca 3d": 0.21, "In 5s": 0.063, "In 5p": 0.41, "Bi 6s": 0.042, "Bi 6p": 0.21}}, "ground_state": {"method": "r²SCAN", "program": "our DFT code", "energy_above_hull_meV_per_atom": 61, "magnetic_order": "none"}, "notes_on_the_results": {"notes": ["Within 1.5 eV of the Fermi level the density of states, per eV and atom and averaged over about 0.1 eV, is highest (0.85) at the upper end of that range. Within 1.5 eV of the Fermi level it is lowest (0.33) at +0.05 eV."]}, "run_times": {"this_property": ["Our DFT code, r²SCAN single point with density of states, 2 runs (12 atoms, 245 k-points, 1,521-point k-mesh for the density of states): 54 to 58 s each on 16 vCPUs (AMD EPYC).", "Of these, the runs added for the analysis of the shells (methods run: r²SCAN) used 15 vCPU-minutes.", "Of these, the runs added for the analysis of the Fermi level (methods run: r²SCAN) used 14 vCPU-minutes.", "A calculation may also rest on runs that weren't added for it."]}}